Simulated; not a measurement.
{"formula": "MnIn4", "space_group": "Im-3m", "property": "relaxed structure and formation energy", "method": {"name": "r²SCAN", "program": "dft", "known_error": "On magnetic metals in our tests, it missed measured formation enthalpies by 0.08 eV per atom and volumes by 2% on average. Its competing phases and elements may have used any of our builds. Put on one zero, their energies agreed within 0.13 meV per atom in nine of ten, but about one magnetic run in fifty ended in another state."}, "notes": ["A learned potential took the relaxation's first steps, and DFT finished it. No distortion of lower symmetry was looked for, except any that an order of spins or orbitals brings, so the crystal may be unstable against one.", "The hull is built from a list of measured and predicted phases of these elements, in the same method. Most of those were relaxed by a learned potential and then loosely by DFT, which in a few left the potential's cell as it was.", "In our tests the cohesive energies of 22 transition metals missed by 0.4 eV per atom on average, and a compound carries its elements' errors in proportion.", "The states at the Fermi level are averaged over about 0.1 eV.", "Our list of phases has no other structure of this formula, so none was compared.", "r²SCAN can give a metal moments that are too large, or that the real one lacks, and can choose the wrong order."], "values": {"formation_energy_eV_per_atom": -0.041, "energy_above_hull_meV_per_atom": 0, "cohesive_energy_eV_per_atom": 2.61, "band_gap_eV": 0.0, "states_at_fermi_level_per_eV_per_atom": 0.38, "unenhanced_sommerfeld_coefficient_mJ_per_K2_per_mol_of_atoms": 0.9, "density_g_per_cm3": 7.05, "volume_Å3_per_atom": 24.24, "magnetic_order": "antiferromagnetic", "kind_of_order_is_decided_in_this_method": true, "net_moment_μB_per_formula_unit": 0.0, "dimensions_of_bonding": 3, "is_polar": false, "nearest_neighbours_Å": {"Mn–In": 2.7}, "neighbours": {"Mn": "8 In at 2.70 Å [cube]", "In": "2 Mn at 2.70 Å (180° apart) and 6 In at 3.12 Å"}, "lowest_mixture_of_other_formulas": [{"formula": "Mn2In3", "space_group": "P-3m1", "share_of_atoms": 0.5, "formation_energy_eV_per_atom": -0.052, "structure_is_by_analogy": true}, {"formula": "In", "space_group": "Cmce", "share_of_atoms": 0.5, "formation_energy_eV_per_atom": -0.019, "lies_below_the_elements_reference": true, "structure_is_by_analogy": true}], "energy_above_that_mixture_meV_per_atom": -5}, "structure": {"cell": {"a": 6.235}, "sites": [["Mn", "2a", 0, 0, 0], ["In", "8c", 0.25, 0.25, 0.25]], "relaxed_in": "r²SCAN", "before_relaxation": {"source": "a calculated one from the Alexandria database", "space_group": "Im-3m", "cell": {"a": 6.189}, "sites": [["Mn", "2a", 0, 0, 0], ["In", "8c", 0.25, 0.25, 0.25]]}}, "notes_on_the_results": {"notes": ["The formation energy is relative to antiferromagnetic δ-Mn (lower in r²SCAN than its usual form) and tetragonal In.", "The relaxed crystal is itself among the listed phases, one built by analogy with a form of MnGa₄."]}, "run_times": {"relaxation_and_ground_state": ["The learned potential PET-OMat, first guess at the structure, which DFT may not use (5 atoms): 8 s on 4 vCPUs (AMD EPYC).", "r²SCAN single point, 6 runs (spin-polarised): from 7 s (5 atoms, 5×5×5 k-mesh) to 20 s (10 atoms, 500 k-points) on 4 vCPUs (Intel Xeon), summing to 66 s.", "r²SCAN single point, 2 runs (spin-polarised, light settings): 16 s (10 atoms, 256 k-points) and 23 s (20 atoms, 128 k-points) on 16 vCPUs.", "r²SCAN relaxation (5 atoms, 7×7×7 k-mesh, spin-polarised, 4 steps): 12 s on 4 vCPUs (Intel Xeon).", "r²SCAN relaxation (10 atoms, 256 k-points, spin-polarised, 4 steps): 13 s on 16 vCPUs (Intel Xeon).", "r²SCAN single point with band energies (10 atoms, 500 k-points, bands at 44 k-points, spin-polarised): 13 s on 16 vCPUs (Intel Xeon).", "Together these used 23 vCPU-minutes."]}}